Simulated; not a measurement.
{"fragment": "CH3C(O)O", "formula": "C2H3O2", "face": "Rh(100)", "about": "Part of a network of reactions for the thermal atomic layer deposition of Rh on itself. The slab was cut from the crystal at rev-vdW-DF2's lattice (a = 3.811 Å), and is 7.6 Å thick, with its lowest 60% of atoms held. In rev-vdW-DF2 its surface energy is 14% above that of the lowest face that was tried, (111). In rev-vdW-DF2's tests of this slab with Cl, CO and an adatom, a finer k-mesh than the energies' moved an energy of adsorption by up to 0.01 eV (0.6%), a wider cell (where the site was the same) by 0.007 eV (0.4%), and more held layers by 0.02 eV (1.1%), where the percentages are of those energies' mean size.", "method": "Plane-wave PAW DFT. rev-vdW-DF2 made the structures and vibrations, from starts that learned potentials proposed, and r²SCAN+rVV10, optB88-vdW and RPBE are single points on those structures. optB88-vdW is close kin to rev-vdW-DF2, so their agreement shows little, and RPBE has no dispersion, so it binds large fragments too weakly. A star marks what is adsorbed. Each fragment is alone in its cell on a clean face, where a film that grows is crowded and rough. Energies are electronic, with no zero-point energy unless they say so. The slab is Rh80, with its lowest 48 atoms held, in a cell of 1.16 nm² by 25 Å, with a dipole correction. Its k-mesh is 2×2 shifted for structures and 3×3 for energies, which are extrapolated from a Gaussian smearing of 0.2 eV. Each energy had a search for lower electronic states. rev-vdW-DF2's also tested for a magnet, and the other methods have spin only where it found one. Free molecules and solids were relaxed in rev-vdW-DF2 too, in cells and meshes of their own, and each method has one cutoff for them and the slab. Atoms count as bonded within 1.22 times the sum of their covalent radii plus 0.1 Å, and hollows of different stacking aren't told apart. Wavenumbers are with the slab held still, so by the reduced mass the stretch of a bond to one of its atoms is too low, by up to about half where that atom is much the lighter.", "search": "The learned potential PET-MAD relaxed 112 starts, which were made by docking it at random sites. It then tried 64 changes to the lowest. Another learned potential relaxed 144 more starts. DFT relaxed 4 of the proposed structures.", "known_errors": ["Against 9 binding energies of H, O and small molecules on Ru, Rh and Ir, derived from measurements, the mean absolute error was 0.33 eV (29% of the mean size) in rev-vdW-DF2, 0.49 (43%) in r²SCAN+rVV10, 0.33 (29%) in optB88-vdW and 0.29 (25%) in RPBE. In rev-vdW-DF2, all of them were too strong. RPBE's error is mostly that of NH₃ and two alkanes, which it binds too weakly or not at all. In rev-vdW-DF2, 7 differences between them of over 0.2 eV (0.61 on average) were 25% off, and 100% had the right sign. So rev-vdW-DF2 missed our pass mark (0.2 eV and 25%, with differences under 50% off and 85% right in sign). Trends between faces are barely tested. No measured case had a halogen, a precursor or a large ligand, or was on Mo or a compound.", "A random 75 early fragments were searched again, about three times as hard and from another seed. In rev-vdW-DF2 that found a state over 0.1 eV lower (3% of a mean formation energy) in 6 of them, by at most 0.8 eV. The larger ones among them had had about 50 to 65 starts on PET-MAD, where later ones have 112."], "formation_energy_eV": {"reaction": "2 CH4(g) + 2 H2O(g) → CH3C(O)O* + 4.5 H2(g)", "rev-vdW-DF2": 1.31, "r²SCAN+rVV10": 1.42, "optB88-vdW": 1.16, "RPBE": 2.34, "range": "1.18 eV, 76% of their mean size (0.26 eV without RPBE)", "signs": "agree"}, "in_rev-vdW-DF2": {"bonded": "O to 1 Rh (×2)", "bonds_to_the_slab_Å": {"O6–Rh(s)": [2.07], "O7–Rh(s)": [2.07]}, "own_bonds_Å": {"C1–H2": 1.1, "C1–H3": 1.09, "C1–H4": 1.1, "C1–C5": 1.5, "C5–O6": 1.27, "C5–O7": 1.27}, "bader_charge_e": -0.5, "bader_charges_e": {"C1": 0.03, "H2": 0.04, "H3": 0.04, "H4": 0.04, "C5": 1.53, "O6": -1.09, "O7": -1.09}, "work_function_eV": {"clean": 5.37, "with_it": 4.84}, "d_band_centre_of_the_bonded_atoms_when_clean_eV": -1.69, "largest_move_of_a_slab_atom_Å": 0.09, "wavenumbers_cm-1": "18 46 88 97 116 209 274 531 578 646 924 1004 1019 1337 1368 1400 1429 1459 2963 3033 3071", "poses_and_their_eV_above_it_on_the_structures_mesh": [["O to 1 Rh (×2)", 0.0], ["O to 2 Rh (×2)", 0.05], ["O to 2 Rh; O to 1 Rh", 0.06]], "structure_Å": "C1 0.00 0.00 4.22; H2 -0.89 0.49 4.63; H3 0.91 0.44 4.63; H4 -0.03 -1.06 4.50; C5 0.00 0.09 2.71; O6 -1.13 0.11 2.13; O7 1.13 0.11 2.13; Rh(s) -1.38 0.14 0.08; Rh(s) 1.39 0.14 0.08"}, "run_times": ["a search for a fragment's poses with the learned potential PET-MAD (87 atoms): 673 s on 16 vCPUs (Intel Xeon).", "relaxations with a learned potential, and not DFT (87 atoms): 20 s on one shared H100.", "rev-vdW-DF2 relaxation of a slab, 5 runs (80 to 87 atoms): 67 to 341 s each on 16 vCPUs (AMD EPYC, Intel Xeon).", "rev-vdW-DF2 single point on a slab, with a search for lower electronic states, 4 runs (80 to 87 atoms): 36 to 796 s each on 16 vCPUs (AMD EPYC, Intel Xeon).", "r²SCAN+rVV10 single point on a slab, with a search for lower electronic states, 2 runs (80 to 87 atoms): 157 to 435 s each on 16 vCPUs (AMD EPYC).", "optB88-vdW single point on a slab, with a search for lower electronic states, 2 runs (80 to 87 atoms): 73 to 129 s each on 16 vCPUs (AMD EPYC, Intel Xeon).", "RPBE single point on a slab, with a search for lower electronic states, 2 runs (80 to 87 atoms): 58 to 153 s each on 16 vCPUs (AMD EPYC, Intel Xeon).", "rev-vdW-DF2 force constants of an adsorbate by finite differences in the DFT code, 2 runs (87 atoms): 645 to 731 s each on 16 vCPUs (AMD EPYC)."]}